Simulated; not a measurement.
{"formula": "RbInAs", "space_group": "C2/m", "property": "spin–orbit splittings at the band edges", "method": {"name": "r²SCAN with spin–orbit coupling", "program": "dft", "known_error": "In our tests on 11 semiconductors with no atom heavier than tellurium, r²SCAN's split-off energies were typically 5% under the measured ones (in Carrier and Wei, arXiv:cond-mat/0403409), while its gaps are usually too narrow, and its spin splittings have had only one test against measurement (Sakano et al., arXiv:1205.3005)."}, "notes": ["The bands, and so the gap, were made self-consistent with spin–orbit coupling, with no atom moved.", "The crystal has an inversion, which with time reversal keeps every level twofold, so no band's spins are split.", "Coordinates of k are in the reciprocal axes of the conventional cell."], "caution": "The crystal's structure or ground state is in some doubt; see the notes after the results.", "values": {"r²SCAN_gap_without_the_coupling_eV": 0.71, "r²SCAN_gap_with_the_coupling_eV": 0.7, "valence_top_at": "near k = (1, 0.05, −0.01)", "conduction_bottom_at": "near k = (0.6, 0, −0.15)", "valence_spin_splitting_meV": 0, "valence_spin_splitting_coefficient_α_eV_Å": 0, "conduction_spin_splitting_meV": 0, "conduction_spin_splitting_coefficient_α_eV_Å": 0}, "structure": {"cell": {"a": 11.348, "b": 4.367, "c": 8.016, "beta": 100.26}, "sites": [["Rb", "4i", 0.1182, 0, 0.3326], ["In", "4i", 0.3791, 0, 0.0455], ["As", "4i", 0.1826, 0, 0.7855]], "relaxed_in": "r²SCAN+rVV10", "starting_structure": "a guess, made by putting other elements into another crystal's structure, and relaxing or resizing it with learned potentials"}, "ground_state": {"method": "r²SCAN+rVV10", "program": "dft", "energy_above_hull_meV_per_atom": 0, "magnetic_order": "none"}, "notes_on_the_results": {"notes": ["Without the coupling, neither edge is a threefold level that lies clear of the other bands, so no split-off energy is given.", "The remaining notes are on the crystal's structure and ground state.", "At its size, the gap in r²SCAN+rVV10 is typically 20 to 40% too narrow, by our tests, and can be under half the real one."]}, "run_times": {"this_property": ["r²SCAN single point, 2 runs (6 atoms): 7 s (48 k-points) and 13 s (200 k-points) on 4 vCPUs (Intel Xeon).", "r²SCAN single point with band energies (6 atoms, 120 k-points, bands at 165 k-points): 6 s on 16 vCPUs (AMD EPYC).", "r²SCAN single point with band energies, 2 runs (6 atoms, 120 k-points): 7 s (bands at 34 k-points) and 7 s (bands at 26 k-points) on 4 vCPUs (AMD EPYC).", "r²SCAN+SOC single point with band energies (6 atoms, 72 k-points, with a search for the band edges over many further k-points): 8 s on 16 vCPUs (Intel Xeon).", "Together these used 6.0 vCPU-minutes."]}}